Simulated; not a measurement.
{"series": "H at the O vacancy of amorphous Al₂O₃ in a stack of amorphous Al₂O₃ on amorphous In₃GaZn₂O₈, by its depth at interface 1, amorphous In₃GaZn₂O₈ under amorphous Al₂O₃", "what_changes": "its depth, and with it the local bonds and strain, which differ from site to site", "about": "These values are gathered from the members' own records, and the series may have further members that aren't given here. A pair of members is compared in the methods that have both. The methods disagree on it if two put it in opposite orders, each by more than any stated margin, and it's otherwise too close to tell if one is within that margin. Signs are counted likewise. A percentage is null where the mean size is within the margin. Agreement between methods doesn't show that they're right.", "quantities": [{"quantity": "the binding energy against the free atoms or radicals, in eV, with the Fermi level at mid-gap in amorphous In₃GaZn₂O₈", "methods_and_checks": ["Plane-wave PAW DFT, with waves that fade out about a cutoff of 510 eV and end at 561, the one k-point (¼, ¼, ¼) and 0.01 eV of Gaussian smearing. The meta-GGA r²SCAN and the screened hybrid HSE06 each relaxed all the atoms, at a fixed lattice. The learned potential PET-MAD proposed the forms. Each defect is in its lowest held charge, and a group such as OH is whole unless a note says otherwise. A layer's band edges are calculated apart, in the same functional on a k-mesh, and lined up by the potential at its inner atoms. They are the bulk material's, and lack a thin layer's confinement, though a monolayer's are those of the lone sheet. A crystal's have r²SCAN's shift from spin–orbit coupling, which nothing else has, and a glass's lie in the tails of its bands. Against 10 measured activation energies of H₂'s reaction with dangling bonds and of the H's loss, with zero-point terms, HSE06 was 0.35 eV off on average (16% of their size). That missed our marks, but beat predicting no change between like cases. The others' mean misses were: HISS 0.36 eV (17%), r²SCAN 0.39 eV (18%). At the Si and Ge of a channel, its barriers counted from H₂ in the gas were on average 0.33 eV too low (21%), and its energies to free an H atom 0.48 eV too high (18%). Some of the measured barriers count from H₂ dissolved in the oxide, which could move that first error by 0.1 eV (6%) either way. Those are all in Si, SiGe, SiC or SiO₂, and no other material's, passivant's or step's energy was checked. r²SCAN's anharmonic X–H stretches were on average 2.6% from 12 measured ones, some of them on free surfaces. That failed our check, as it did no better between like cases than predicting no change. Against 10 measured levels of dangling bonds at Si and SiC under SiO₂, HSE06 was 0.58 eV off on average (28% of the gap). That failed our check, as it did no better between like cases than predicting no change. On Si its +1/0 levels were on average 0.31 eV too low (28%), and its 0/−1 levels 0.13 eV too high (12%). On SiC those of a C adatom over a second-layer C, which may not be the measured centre, were 2.01 eV too high (62%). Against 46 measured levels of main-group defects in bulk crystals, placed in the middle of such stacks' channels, HSE06 gave a value for 43, and was 0.13 eV off on average (7% of the gap). That missed our marks, but beat predicting no change between like cases. Against 24 measured levels of transition metals placed likewise, HSE06 was 0.18 eV off on average (13% of the gap). That passed our check. Against 9 measured levels in insulators, which are less surely assigned, HSE06 gave a value for 7, and was 0.54 eV off on average (8% of the insulator's calculated gap), mostly too low. That missed our marks, but beat predicting no change between like cases. Against 36 measured valence offsets at insulators, HSE06 was 0.73 eV off on average (36% of their size), mostly too low. That missed our marks, but beat predicting no change between like cases. HSE06's isotropic hyperfine couplings were a median of 22% from 9 measured ones. That missed our marks, but beat predicting no change between like cases."], "members": [{"member": "at a depth of 0.4 Å (O134, which was bonded to three Al)", "note": "At mid-gap HSE06 has the charge +2 when bare, and +3 with the passivant. In HSE06's charge +3 the passivant has left the vacancy's neighbours, and bonds only to O239. That charge's energies and levels are those of the open vacancy with the passivant beside it. With the passivant: In HSE06's charge +3 the stack has rebonded well beyond the defect, and an atom over 5 Å away has moved by over 1 Å. Its energy and levels include that rearrangement."}, {"member": "at a depth of 1.3 Å (O101, which was bonded to two Al and one Ga)", "note": "At mid-gap HSE06 has the charge +2 when bare, and +3 with the passivant. In HSE06's charge +3 the passivant has left the vacancy's neighbours, and bonds only to O216. The vacancy has itself moved or spread, so that charge's energies and levels include a rearrangement. In HSE06's charge +1 the passivated vacancy has moved or spread, by the test that the bare one has. Such a charge's energies and levels include that rearrangement. This site's other passivants may count from the higher form, so their energies needn't compare with these. Bare: In HSE06's charge +2 the form given has rebonded, so that the defect left the site at which it was made, or spread into the glass. A level to a charge that stayed includes that rearrangement, which needn't be undone when the carrier returns. Bare: In r²SCAN charge +2 lies 0.64 eV lower, by its relaxation alone, once the defect has moved in another way, which isn't counted here. With the passivant: In HSE06 these atoms have left their sites in the clean stack, by up to 2.3 Å: in charge +3 and +1, O216. The energies and levels of such a charge include that rearrangement.", "HSE06": 4.42, "HISS": 4.47, "r²SCAN": 4.11}, {"member": "at a depth of 2.2 Å (O122, which was bonded to two Al and one In)", "note": "At mid-gap HSE06 has the charge +2 when bare, and +3 with the passivant. In HSE06's charge +3 the passivant has left the vacancy's neighbours, and bonds only to O199. The vacancy has itself moved or spread, so that charge's energies and levels include a rearrangement. In HSE06's charge +2 the passivant has left the vacancy's neighbours, and bonds only to O205. That charge's energies and levels are those of the open vacancy with the passivant beside it. In HSE06's charge +1 the passivated vacancy has moved or spread, by the test that the bare one has. Such a charge's energies and levels include that rearrangement. This site's other passivants may count from the higher form, so their energies needn't compare with these. Bare: In HSE06's charge +2 the form given has rebonded, so that the defect left the site at which it was made, or spread into the glass. A level to a charge that stayed includes that rearrangement, which needn't be undone when the carrier returns. Bare: In r²SCAN charge +2 lies 0.25 eV lower, by its relaxation alone, once the defect has moved in another way, which isn't counted here. With the passivant: In HSE06 these atoms have left their sites in the clean stack, by up to 2.4 Å: in charge +3, O216; in charge +1, H271 and O199. The energies and levels of such a charge include that rearrangement. With the passivant: In charge +1 the atoms ended in different forms in HSE06 and r²SCAN, so part of their difference is one of structure.", "HSE06": 4.06, "HISS": 4.2, "r²SCAN": 3.68}, {"member": "at a depth of 5.2 Å (O79, which was bonded to four Al)", "note": "At mid-gap HSE06 has the charge +2 when bare, and +3 with the passivant. In HSE06's charge +3 the passivant has left the vacancy's neighbours, and bonds only to O205. The vacancy has itself moved or spread, so that charge's energies and levels include a rearrangement. This site's other passivants may count from the higher form, so their energies needn't compare with these. Bare: In HSE06's charge +2 the form given has rebonded, so that the defect left the site at which it was made, or spread into the glass. A level to a charge that stayed includes that rearrangement, which needn't be undone when the carrier returns. Bare: In r²SCAN charge +2 lies 0.32 eV lower, by its relaxation alone, once the defect has moved in another way, which isn't counted here. With the passivant: In HSE06 these atoms have left their sites in the clean stack, by up to 1.9 Å: in charge +3, O196. The energies and levels of such a charge include that rearrangement. With the passivant: In HSE06's charge +3 the stack has rebonded well beyond the defect, and an atom over 5 Å away has moved by over 1 Å. Its energy and levels include that rearrangement.", "HSE06": 4.19, "HISS": 4.33, "r²SCAN": 3.84}]}, {"quantity": "the energy that passivation takes up, in eV, with atoms exchanged with their elements and the Fermi level at mid-gap in amorphous In₃GaZn₂O₈", "methods_and_checks": ["Plane-wave PAW DFT, with waves that fade out about a cutoff of 510 eV and end at 561, the one k-point (¼, ¼, ¼) and 0.01 eV of Gaussian smearing. The meta-GGA r²SCAN and the screened hybrid HSE06 each relaxed all the atoms, at a fixed lattice. The learned potential PET-MAD proposed the forms. Each defect is in its lowest held charge, and a group such as OH is whole unless a note says otherwise. A layer's band edges are calculated apart, in the same functional on a k-mesh, and lined up by the potential at its inner atoms. They are the bulk material's, and lack a thin layer's confinement, though a monolayer's are those of the lone sheet. A crystal's have r²SCAN's shift from spin–orbit coupling, which nothing else has, and a glass's lie in the tails of its bands. Against 10 measured activation energies of H₂'s reaction with dangling bonds and of the H's loss, with zero-point terms, HSE06 was 0.35 eV off on average (16% of their size). That missed our marks, but beat predicting no change between like cases. The others' mean misses were: HISS 0.36 eV (17%), r²SCAN 0.39 eV (18%). At the Si and Ge of a channel, its barriers counted from H₂ in the gas were on average 0.33 eV too low (21%), and its energies to free an H atom 0.48 eV too high (18%). Some of the measured barriers count from H₂ dissolved in the oxide, which could move that first error by 0.1 eV (6%) either way. Those are all in Si, SiGe, SiC or SiO₂, and no other material's, passivant's or step's energy was checked. r²SCAN's anharmonic X–H stretches were on average 2.6% from 12 measured ones, some of them on free surfaces. That failed our check, as it did no better between like cases than predicting no change. Against 10 measured levels of dangling bonds at Si and SiC under SiO₂, HSE06 was 0.58 eV off on average (28% of the gap). That failed our check, as it did no better between like cases than predicting no change. On Si its +1/0 levels were on average 0.31 eV too low (28%), and its 0/−1 levels 0.13 eV too high (12%). On SiC those of a C adatom over a second-layer C, which may not be the measured centre, were 2.01 eV too high (62%). Against 46 measured levels of main-group defects in bulk crystals, placed in the middle of such stacks' channels, HSE06 gave a value for 43, and was 0.13 eV off on average (7% of the gap). That missed our marks, but beat predicting no change between like cases. Against 24 measured levels of transition metals placed likewise, HSE06 was 0.18 eV off on average (13% of the gap). That passed our check. Against 9 measured levels in insulators, which are less surely assigned, HSE06 gave a value for 7, and was 0.54 eV off on average (8% of the insulator's calculated gap), mostly too low. That missed our marks, but beat predicting no change between like cases. Against 36 measured valence offsets at insulators, HSE06 was 0.73 eV off on average (36% of their size), mostly too low. That missed our marks, but beat predicting no change between like cases. HSE06's isotropic hyperfine couplings were a median of 22% from 9 measured ones. That missed our marks, but beat predicting no change between like cases."], "members": [{"member": "at a depth of 0.4 Å (O134, which was bonded to three Al)", "note": "At mid-gap HSE06 has the charge +2 when bare, and +3 with the passivant. In HSE06's charge +3 the passivant has left the vacancy's neighbours, and bonds only to O239. That charge's energies and levels are those of the open vacancy with the passivant beside it. With the passivant: In HSE06's charge +3 the stack has rebonded well beyond the defect, and an atom over 5 Å away has moved by over 1 Å. Its energy and levels include that rearrangement."}, {"member": "at a depth of 1.3 Å (O101, which was bonded to two Al and one Ga)", "note": "At mid-gap HSE06 has the charge +2 when bare, and +3 with the passivant. In HSE06's charge +3 the passivant has left the vacancy's neighbours, and bonds only to O216. The vacancy has itself moved or spread, so that charge's energies and levels include a rearrangement. In HSE06's charge +1 the passivated vacancy has moved or spread, by the test that the bare one has. Such a charge's energies and levels include that rearrangement. This site's other passivants may count from the higher form, so their energies needn't compare with these. Bare: In HSE06's charge +2 the form given has rebonded, so that the defect left the site at which it was made, or spread into the glass. A level to a charge that stayed includes that rearrangement, which needn't be undone when the carrier returns. Bare: In r²SCAN charge +2 lies 0.64 eV lower, by its relaxation alone, once the defect has moved in another way, which isn't counted here. With the passivant: In HSE06 these atoms have left their sites in the clean stack, by up to 2.3 Å: in charge +3 and +1, O216. The energies and levels of such a charge include that rearrangement.", "HSE06": -2.16, "HISS": -2.21, "r²SCAN": -1.78}, {"member": "at a depth of 2.2 Å (O122, which was bonded to two Al and one In)", "note": "At mid-gap HSE06 has the charge +2 when bare, and +3 with the passivant. In HSE06's charge +3 the passivant has left the vacancy's neighbours, and bonds only to O199. The vacancy has itself moved or spread, so that charge's energies and levels include a rearrangement. In HSE06's charge +2 the passivant has left the vacancy's neighbours, and bonds only to O205. That charge's energies and levels are those of the open vacancy with the passivant beside it. In HSE06's charge +1 the passivated vacancy has moved or spread, by the test that the bare one has. Such a charge's energies and levels include that rearrangement. This site's other passivants may count from the higher form, so their energies needn't compare with these. Bare: In HSE06's charge +2 the form given has rebonded, so that the defect left the site at which it was made, or spread into the glass. A level to a charge that stayed includes that rearrangement, which needn't be undone when the carrier returns. Bare: In r²SCAN charge +2 lies 0.25 eV lower, by its relaxation alone, once the defect has moved in another way, which isn't counted here. With the passivant: In HSE06 these atoms have left their sites in the clean stack, by up to 2.4 Å: in charge +3, O216; in charge +1, H271 and O199. The energies and levels of such a charge include that rearrangement. With the passivant: In charge +1 the atoms ended in different forms in HSE06 and r²SCAN, so part of their difference is one of structure.", "HSE06": -1.79, "HISS": -1.94, "r²SCAN": -1.34}, {"member": "at a depth of 5.2 Å (O79, which was bonded to four Al)", "note": "At mid-gap HSE06 has the charge +2 when bare, and +3 with the passivant. In HSE06's charge +3 the passivant has left the vacancy's neighbours, and bonds only to O205. The vacancy has itself moved or spread, so that charge's energies and levels include a rearrangement. This site's other passivants may count from the higher form, so their energies needn't compare with these. Bare: In HSE06's charge +2 the form given has rebonded, so that the defect left the site at which it was made, or spread into the glass. A level to a charge that stayed includes that rearrangement, which needn't be undone when the carrier returns. Bare: In r²SCAN charge +2 lies 0.32 eV lower, by its relaxation alone, once the defect has moved in another way, which isn't counted here. With the passivant: In HSE06 these atoms have left their sites in the clean stack, by up to 1.9 Å: in charge +3, O196. The energies and levels of such a charge include that rearrangement. With the passivant: In HSE06's charge +3 the stack has rebonded well beyond the defect, and an atom over 5 Å away has moved by over 1 Å. Its energy and levels include that rearrangement.", "HSE06": -1.93, "HISS": -2.07, "r²SCAN": -1.51}]}, {"quantity": "the level +3/+1 with the passivant, in eV over the valence edge of amorphous In₃GaZn₂O₈", "methods_and_checks": ["Plane-wave PAW DFT, with waves that fade out about a cutoff of 510 eV and end at 561, the one k-point (¼, ¼, ¼) and 0.01 eV of Gaussian smearing. The meta-GGA r²SCAN and the screened hybrid HSE06 each relaxed all the atoms, at a fixed lattice. The learned potential PET-MAD proposed the forms. Each defect is in its lowest held charge, and a group such as OH is whole unless a note says otherwise. A layer's band edges are calculated apart, in the same functional on a k-mesh, and lined up by the potential at its inner atoms. They are the bulk material's, and lack a thin layer's confinement, though a monolayer's are those of the lone sheet. A crystal's have r²SCAN's shift from spin–orbit coupling, which nothing else has, and a glass's lie in the tails of its bands. Against 10 measured activation energies of H₂'s reaction with dangling bonds and of the H's loss, with zero-point terms, HSE06 was 0.35 eV off on average (16% of their size). That missed our marks, but beat predicting no change between like cases. The others' mean misses were: HISS 0.36 eV (17%), r²SCAN 0.39 eV (18%). At the Si and Ge of a channel, its barriers counted from H₂ in the gas were on average 0.33 eV too low (21%), and its energies to free an H atom 0.48 eV too high (18%). Some of the measured barriers count from H₂ dissolved in the oxide, which could move that first error by 0.1 eV (6%) either way. Those are all in Si, SiGe, SiC or SiO₂, and no other material's, passivant's or step's energy was checked. r²SCAN's anharmonic X–H stretches were on average 2.6% from 12 measured ones, some of them on free surfaces. That failed our check, as it did no better between like cases than predicting no change. Against 10 measured levels of dangling bonds at Si and SiC under SiO₂, HSE06 was 0.58 eV off on average (28% of the gap). That failed our check, as it did no better between like cases than predicting no change. On Si its +1/0 levels were on average 0.31 eV too low (28%), and its 0/−1 levels 0.13 eV too high (12%). On SiC those of a C adatom over a second-layer C, which may not be the measured centre, were 2.01 eV too high (62%). Against 46 measured levels of main-group defects in bulk crystals, placed in the middle of such stacks' channels, HSE06 gave a value for 43, and was 0.13 eV off on average (7% of the gap). That missed our marks, but beat predicting no change between like cases. Against 24 measured levels of transition metals placed likewise, HSE06 was 0.18 eV off on average (13% of the gap). That passed our check. Against 9 measured levels in insulators, which are less surely assigned, HSE06 gave a value for 7, and was 0.54 eV off on average (8% of the insulator's calculated gap), mostly too low. That missed our marks, but beat predicting no change between like cases. Against 36 measured valence offsets at insulators, HSE06 was 0.73 eV off on average (36% of their size), mostly too low. That missed our marks, but beat predicting no change between like cases. HSE06's isotropic hyperfine couplings were a median of 22% from 9 measured ones. That missed our marks, but beat predicting no change between like cases."], "members": [{"member": "at a depth of 0.4 Å (O134, which was bonded to three Al)", "note": "In HSE06's charge +3 the passivant has left the vacancy's neighbours, and bonds only to O239. That charge's energies and levels are those of the open vacancy with the passivant beside it. With the passivant: In HSE06's charge +3 the stack has rebonded well beyond the defect, and an atom over 5 Å away has moved by over 1 Å. Its energy and levels include that rearrangement."}, {"member": "at a depth of 1.3 Å (O101, which was bonded to two Al and one Ga)", "note": "In HSE06's charge +3 the passivant has left the vacancy's neighbours, and bonds only to O216. The vacancy has itself moved or spread, so that charge's energies and levels include a rearrangement. In HSE06's charge +1 the passivated vacancy has moved or spread, by the test that the bare one has. Such a charge's energies and levels include that rearrangement. This site's other passivants may count from the higher form, so their energies needn't compare with these. Bare: In HSE06's charge +2 the form given has rebonded, so that the defect left the site at which it was made, or spread into the glass. A level to a charge that stayed includes that rearrangement, which needn't be undone when the carrier returns. Bare: In r²SCAN charge +2 lies 0.64 eV lower, by its relaxation alone, once the defect has moved in another way, which isn't counted here. With the passivant: In HSE06 these atoms have left their sites in the clean stack, by up to 2.3 Å: in charge +3 and +1, O216. The energies and levels of such a charge include that rearrangement.", "HSE06": 2.98, "HISS": 3.53, "TASK": 1.98, "r²SCAN": 2.0}, {"member": "at a depth of 2.2 Å (O122, which was bonded to two Al and one In)", "note": "In HSE06's charge +3 the passivant has left the vacancy's neighbours, and bonds only to O199. The vacancy has itself moved or spread, so that charge's energies and levels include a rearrangement. In HSE06's charge +2 the passivant has left the vacancy's neighbours, and bonds only to O205. That charge's energies and levels are those of the open vacancy with the passivant beside it. In HSE06's charge +1 the passivated vacancy has moved or spread, by the test that the bare one has. Such a charge's energies and levels include that rearrangement. This site's other passivants may count from the higher form, so their energies needn't compare with these. Bare: In HSE06's charge +2 the form given has rebonded, so that the defect left the site at which it was made, or spread into the glass. A level to a charge that stayed includes that rearrangement, which needn't be undone when the carrier returns. Bare: In r²SCAN charge +2 lies 0.25 eV lower, by its relaxation alone, once the defect has moved in another way, which isn't counted here. With the passivant: In HSE06 these atoms have left their sites in the clean stack, by up to 2.4 Å: in charge +3, O216; in charge +1, H271 and O199. The energies and levels of such a charge include that rearrangement. With the passivant: In charge +1 the atoms ended in different forms in HSE06 and r²SCAN, so part of their difference is one of structure.", "HSE06": 3.01, "HISS": 3.43, "TASK": 2.33, "r²SCAN": 2.05}, {"member": "at a depth of 5.2 Å (O79, which was bonded to four Al)", "note": "In HSE06's charge +3 the passivant has left the vacancy's neighbours, and bonds only to O205. The vacancy has itself moved or spread, so that charge's energies and levels include a rearrangement. This site's other passivants may count from the higher form, so their energies needn't compare with these. Bare: In HSE06's charge +2 the form given has rebonded, so that the defect left the site at which it was made, or spread into the glass. A level to a charge that stayed includes that rearrangement, which needn't be undone when the carrier returns. Bare: In r²SCAN charge +2 lies 0.32 eV lower, by its relaxation alone, once the defect has moved in another way, which isn't counted here. With the passivant: In HSE06 these atoms have left their sites in the clean stack, by up to 1.9 Å: in charge +3, O196. The energies and levels of such a charge include that rearrangement. With the passivant: In HSE06's charge +3 the stack has rebonded well beyond the defect, and an atom over 5 Å away has moved by over 1 Å. Its energy and levels include that rearrangement.", "HSE06": 2.77, "HISS": 3.32, "TASK": 1.67, "r²SCAN": 1.81}]}]}